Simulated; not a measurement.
{"formula": "Ca5SnTe6", "space_group": "C2/m", "property": "band gap under pressure", "method": {"name": "r²SCAN+rVV10, from cells of slightly less and more volume with the shape and atoms relaxed, at 0 K", "program": "dft", "known_error": "In our tests of r²SCAN on nine mostly stiff crystals without moments, the gap's dE/d ln V was on average 1.0 eV from the measured one and its dE/dP 7 meV per GPa, though a soft crystal's error per GPa can be many times that."}, "notes": ["The slopes leave out spin–orbit coupling, which can change them.", "The remaining notes are on the crystal's structure and ground state.", "The gap in r²SCAN+rVV10 is typically 20 to 30% too narrow, by our tests."], "structure": {"cell": {"a": 7.788, "b": 13.488, "c": 7.787, "beta": 109.47}, "sites": [["Ca", "2a", 0, 0, 0], ["Ca", "4g", 0, 0.3348, 0], ["Ca", "4h", 0, 0.1671, 0.5], ["Sn", "2d", 0, 0.5, 0.5], ["Te", "4i", 0.2492, 0, 0.7496], ["Te", "8j", 0.2495, 0.1669, 0.2494]], "relaxed_in": "r²SCAN+rVV10", "starting_structure": "a calculated one from the Alexandria database"}, "values": {"gap_slope_with_pressure_meV_per_GPa": -82.2, "gap_slope_with_log_volume_eV": 3.48, "least_direct_gap_slope_with_log_volume_eV": 3.11, "hydrostatic_bulk_modulus_GPa": 42.3}, "ground_state": {"method": "r²SCAN+rVV10", "program": "dft", "energy_above_hull_meV_per_atom": 19, "band_gap_eV": 1.92, "band_gap_with_spin_orbit_eV": 1.88, "magnetic_order": "none"}, "notes_on_the_results": {"notes": ["With 2% less and more volume (steps of 0.02 in ln V), and the shape and atoms relaxed, the pressure changes by +0.88 and −0.81 GPa, which is a bulk modulus of 42.3 GPa. Each 1% of volume changes a by 0.33%, b by 0.34% and c by 0.33%, and the angles too.", "The r²SCAN+rVV10 gap changes by −70 meV when squeezed and by +69 meV when stretched, so dE/d ln V is 3.48 eV and dE/dP is −82.2 meV per GPa.", "The least direct gap changes by −63 meV when squeezed and by +62 meV when stretched, so its dE/d ln V is 3.11 eV and its dE/dP is −73.5 meV per GPa."]}, "run_times": {"this_property": ["r²SCAN+rVV10 relaxation in a fixed cell, 7 runs (12 atoms, 5×5×5 k-mesh): from 10 s (1 step) to 19 s (3 steps) on 16 vCPUs (AMD EPYC), summing to 98 s.", "r²SCAN+rVV10 single point with band energies, 3 runs (12 atoms, 3×3×3 k-mesh): from 9 s (bands at 46 k-points) to 13 s (bands at 51 k-points) on 16 vCPUs (AMD EPYC), summing to 34 s.", "Together these used 35 vCPU-minutes."]}}